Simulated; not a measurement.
{"formula": "Sr3Au3Zn2", "space_group": "Cmcm", "property": "Mössbauer parameters", "of": {"nucleus": "197Au"}, "method": {"name": "r²SCAN", "program": "dft", "known_error": "Those of linear gold(I) were 11 to 38% too small, and those of square-planar gold(III) up to 1.9 mm/s off, most of all where the measured one is near zero."}, "notes": ["Spin–orbit coupling is left out, which can move the gradients at and beside Au. In our tests it moved some heavy elements' by next to nothing, and Bi's in Bi₂Se₃ by over half.", "The line was fitted to shifts from −1.47 to +2.45 mm/s, so one outside that range may be further off."], "caution": "The crystal's structure or ground state is in some doubt; see the notes after the results.", "structure": {"cell": {"a": 4.591, "b": 11.319, "c": 15.585}, "sites": [["Sr", "4c", 0, 0.1232, 0.25], ["Sr", "8f", 0, 0.4108, 0.1044], ["Au", "4c", 0, 0.8224, 0.25], ["Au", "8f", 0, 0.1216, 0.0416], ["Zn", "8f", 0, 0.2902, 0.5954]], "relaxed_in": "r²SCAN", "starting_structure": "a guess, made by putting other elements into a known structure and scaling its cell"}, "values": {"sites": {"Au1": {"isomer_shift_mm_per_s": null, "quadrupole_splitting_mm_per_s": -2.31, "Vzz_1e21_V_per_m2": -21.0, "asymmetry": 0.46, "Vzz_axis": "along c"}, "Au2": {"isomer_shift_mm_per_s": null, "quadrupole_splitting_mm_per_s": 1.19, "Vzz_1e21_V_per_m2": 11.2, "asymmetry": 0.22, "Vzz_axis": "at 78° to its shortest bond (to Zn)"}}}, "ground_state": {"method": "r²SCAN", "program": "dft", "energy_above_hull_meV_per_atom": 15, "magnetic_order": "none"}, "notes_on_the_results": {"notes": ["The parameters are for atoms at rest. Velocities are for the γ ray of 77.3 keV. The splitting has the sign of eQVzz, for the ground level's tabulated quadrupole moment Q of +547 mb (Stone, IAEA, INDC(NDS)-0833, 2021). A site's number counts its element's sites in the structure's order.", "At Au1 the isomer shift comes out as +6.18 mm/s.", "At Au2 the isomer shift comes out as +5.61 mm/s.", "By Löwdin's projections in the DFT code, Au1's d orbitals hold 9.71 electrons, and dxy + dx²−y² − (dxz + dyz)/2 − dz² is 0.00, with z along the axis of Vzz; Au2's d orbitals hold 9.73 electrons, and dxy + dx²−y² − (dxz + dyz)/2 − dz² is 0.00, with z along the axis of Vzz. These counts move charge from anions to cations, so they compare only between sites with like neighbours, and to about 0.03 electron. A positive imbalance makes Vzz more positive, but uneven p orbitals, which aren't counted, often outweigh it.", "The isomer shift is against a source in Pt, from the density at the nucleus by a straight line that is fitted to the measured shifts of 12 sites. It misses those by nearly a fifth of their range, so the shift isn't given as a value.", "The remaining notes are on the crystal's structure and ground state.", "The crystal's relaxation moved far from the starting structure."]}, "run_times": {"this_property": ["r²SCAN single point with electric field gradients (16 atoms, 480 k-points): 1.8 min on 4 vCPUs (Intel Xeon).", "r²SCAN single point with electric field gradients on a coarser k-mesh as a check (16 atoms, 288 k-points): 2.0 min on 4 vCPUs (Intel Xeon).", "r²SCAN single point (16 atoms, 288 k-points): 41 s on 16 vCPUs (Intel Xeon).", "Together these used 26 vCPU-minutes."]}}